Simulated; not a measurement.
{"material": "Al0.75Sc0.25N with Ca on 4.17% of the cation sites and Si on 4.17% of the cation sites, stress-free", "wanted": "its permittivity, stiffness and piezoelectric constants", "series": ["Wurtzites with 2 Ca on cation sites and 2 Si on cation sites, in a cell of 48 formula units, stress-free: the host changes", "Al0.75Sc0.25N with 2 X on cation sites and 2 Si on cation sites, in a cell of 48 formula units, stress-free: the element X changes", "Al0.75Sc0.25N with 2 Ca on cation sites and 2 X on cation sites, in a cell of 48 formula units, stress-free: the element X changes", "Al0.75Sc0.25N with n Ca on cation sites and n Si on cation sites, in a cell of 48 formula units, stress-free: the number n changes"], "method": "Plane-wave PAW DFT in our DFT code, at 0 K, in a neutral periodic cell of 48 formula units, Al32Sc12Si2Ca2N48, with a smooth cutoff centred at 570 eV (510 in HSE06). Structures were searched with the learned potential PET-MAD, and relaxed on the forces of r²SCAN+rVV10. The cations are in one fixed quasi-random arrangement. The cell's a and c are relaxed, and it keeps its hexagonal shape. Values in r²SCAN, PBEsol, LDA and HSE06 are each relaxed again in that functional, on its own lattice. Gaps are between the last filled and the first empty level on four k-points that include Γ, after a search for lower electronic states. Optical permittivities and Born charges are by perturbation theory, on k-points that our DFT code refines. The ions' harmonic response, the stiffness and the Berry phases are by finite differences on the k-point (¼, ¼, ¼), and in HSE06 on those four points.", "definitions": "Permittivities are relative and at fixed strain, stiffnesses are at fixed field, and piezoelectric constants are the proper ones. All are those of one domain, with no part from moving walls, hopping defects or a change of phase. Axis 3 is c, from a cation to the anion that it bonds along c, and the tensors are averaged about it. d33f = e33/C33 and e31f = e31 − e33·C13/C33 are a clamped film's, kt² = e33²/(e33² + ε₀·ε33·C33), and the sound speed is the longitudinal one at open circuit. The effective polar frequency is that at which one vibration with all the Born charges' strength would give the ions' part of the permittivity. The shifts are means along axis 3, for a field or a strain along it, and linearity is tested only there. Coordinations are Hoppe's effective ones.", "known_errors": ["Mean errors of r²SCAN+rVV10 against measurements at room temperature, with marks that were set beforehand: undoped wurtzites' stiffness, 5% on 15 values (mark 10%); undoped wurtzites' piezoelectric constants, 17% on 6 values (mark 20%); undoped wurtzites' static permittivity, 8% on 5 values (mark 15%); AlScN's stiffness, 5% on 14 values (mark 10%) and 8% on 6 changes with doping (mark 50%); AlScN's piezoelectric constants e, 10% on 11 values (mark 20%) and 22% on 2 changes with doping (mark 50%); AlScN's piezoelectric constants d, 13% on 7 values (mark 30%); d33 in wurtzite alloys other than AlScN, 57% on 4 values (mark 30%), which misses; their gain in d33, 37% on 6 changes with doping (mark 50%); AlN alloys' coupling, 36% on 7 values (mark 30%) and 65% on 2 changes with doping (mark 50%), which misses; AlN alloys' sound speed, 6% on 5 values (mark 7%) and 20% on 3 changes with doping (mark 50%); AlN alloys' static permittivity, 19% on 8 values (mark 20%); wurtzites' optical permittivity, 12% on 11 values (mark 10%) and 37% on 5 changes with doping (mark 50%), which misses.", "For AlN and its alloys alone, the sizes were off by these amounts: static permittivity −35 to +15% (9 values); constants e −13 to +24% (14 values); constants d −22 to +28% (9 values); coupling −4 to +94% (7 values); stiffness −16 to +14% (19 values); optical permittivity −6 to −3% (3 values).", "Most alloys' measured values are films' or resonators', and laboratories differ by up to about half, so that error may not all be the method's. Strained films, GaN's piezoelectric constants and hosts other than AlN, GaN and ZnO weren't checked against measurements.", "Against denser k-meshes, in three alloys, the semilocal permittivities, stiffnesses and e33 moved by 0.2% at most, and the shears' e by under 2%.", "In 8 polar cells VASP, along our DFT code's patterns of shifts, differed on average by 12.6% in the ions' part of ε33, 1.2% in e33 and 0.3% in C33.", "In 12 nitride alloys, the standard deviation between two or three quasi-random arrangements was 0 to 8% in e33, 1 to 12% in d33f and 0 to 5% in ε33."], "phases": {"wurtzite": {"static_permittivity_33": {"r²SCAN+rVV10": 12.41, "r²SCAN": 12.44, "PBEsol": 13.26, "LDA": 13.03, "HSE06": 12.29}, "static_permittivity_11": {"r²SCAN+rVV10": 9.35, "r²SCAN": 9.39, "PBEsol": 9.91, "LDA": 9.71, "HSE06": 9.17}, "optical_permittivity_33": {"r²SCAN+rVV10": 5.05, "r²SCAN": 5.03, "PBEsol": 5.53, "LDA": 5.47, "HSE06": 4.83}, "optical_permittivity_11": {"r²SCAN+rVV10": 4.86, "r²SCAN": 4.84, "PBEsol": 5.28, "LDA": 5.23, "HSE06": 4.64}, "e33_C_per_m2": {"r²SCAN+rVV10": 2.18, "r²SCAN": 2.11, "PBEsol": 2.3, "LDA": 2.41, "HSE06": 2.18}, "e31_C_per_m2": {"r²SCAN+rVV10": -0.69, "r²SCAN": -0.66, "PBEsol": -0.71, "LDA": -0.75, "HSE06": -0.68}, "e15_C_per_m2": {"r²SCAN+rVV10": -0.31, "r²SCAN": -0.3, "PBEsol": -0.32, "LDA": -0.33, "HSE06": -0.3}, "d33_pm_per_V": {"r²SCAN+rVV10": 14.5, "r²SCAN": 13.8, "PBEsol": 18.0, "LDA": 18.7, "HSE06": 14.7}, "d31_pm_per_V": {"r²SCAN+rVV10": -5.5, "r²SCAN": -5.2, "PBEsol": -6.7, "LDA": -7.0, "HSE06": -5.5}, "d15_pm_per_V": {"r²SCAN+rVV10": -3.1, "r²SCAN": -3.0, "PBEsol": -3.4, "LDA": -3.5, "HSE06": -3.0}, "d33f_pm_per_V": {"r²SCAN+rVV10": 8.87, "r²SCAN": 8.56, "PBEsol": 10.37, "LDA": 10.57, "HSE06": 8.97}, "e31f_C_per_m2": {"r²SCAN+rVV10": -1.81, "r²SCAN": -1.72, "PBEsol": -2.0, "LDA": -2.15, "HSE06": -1.81}, "thickness_coupling_kt2_percent": {"r²SCAN+rVV10": 14.9, "r²SCAN": 14.1, "PBEsol": 16.9, "LDA": 18.1, "HSE06": 15.3}, "C33_GPa": {"r²SCAN+rVV10": 245, "r²SCAN": 246, "PBEsol": 221, "LDA": 228, "HSE06": 243}, "C11_GPa": {"r²SCAN+rVV10": 310, "r²SCAN": 309, "PBEsol": 293, "LDA": 307, "HSE06": 312}, "C12_GPa": {"r²SCAN+rVV10": 148, "r²SCAN": 144, "PBEsol": 144, "LDA": 154, "HSE06": 146}, "C13_GPa": {"r²SCAN+rVV10": 126, "r²SCAN": 124, "PBEsol": 124, "LDA": 133, "HSE06": 126}, "C44_GPa": {"r²SCAN+rVV10": 99, "r²SCAN": 99, "PBEsol": 92, "LDA": 96, "HSE06": 101}, "sound_speed_along_c_km_per_s": {"r²SCAN+rVV10": 9.27, "r²SCAN": 9.26, "PBEsol": 8.92, "LDA": 9.01, "HSE06": 9.26}, "gap_eV": {"r²SCAN+rVV10": 3.31, "r²SCAN": 3.33, "PBEsol": 2.89, "LDA": 2.87, "HSE06": 4.26}, "lattice_constants_A": {"r²SCAN+rVV10": [3.239, 5.019], "r²SCAN": [3.243, 5.032], "PBEsol": [3.245, 5.009], "LDA": [3.221, 4.961], "HSE06": [3.241, 5.018]}, "what_explains_them_in_r²SCAN+rVV10": {"c_over_a": 1.549, "mean_u": 0.3918, "least_and_most_buckling_of_a_column_A": [0.32, 0.68], "volume_per_cation_site_A3": 22.8, "density_g_per_cm3": 3.355, "by_element": {"Al": {"coordination": 3.9, "bond_A": 1.902, "bader_charge_e": 2.49, "born_charge_11_33_e": [2.62, 2.74], "shift_against_N_pm_per_MV_per_cm": 0.26, "shift_against_N_pm_per_percent_of_strain": 0.96}, "Si": {"coordination": 3.9, "bond_A": 1.778, "bader_charge_e": 3.14, "born_charge_11_33_e": [3.23, 3.28], "shift_against_N_pm_per_MV_per_cm": 0.19, "shift_against_N_pm_per_percent_of_strain": 0.68}, "Sc": {"coordination": 4.0, "bond_A": 2.078, "bader_charge_e": 1.88, "born_charge_11_33_e": [2.99, 3.26], "shift_against_N_pm_per_MV_per_cm": 0.47, "shift_against_N_pm_per_percent_of_strain": 2.25}, "Ca": {"coordination": 4.1, "bond_A": 2.251, "bader_charge_e": 1.43, "born_charge_11_33_e": [2.17, 2.12], "shift_against_N_pm_per_MV_per_cm": 0.28, "shift_against_N_pm_per_percent_of_strain": 1.8}, "N": {"coordination": 3.7, "bond_A": 1.926, "bader_charge_e": -2.32, "born_charge_11_33_e": [-2.72, -2.86]}}, "largest_shear_stress_that_the_held_shape_leaves_GPa": 0.9, "effective_polar_frequency_11_33_per_cm": [609, 502], "ions'_part_of_the_permittivity_33": {"linear": 7.35, "between fields of ±1 MV/cm": 7.35}, "with_the_ions_clamped": {"e33_C_per_m2": -0.5, "C33_GPa": 385}, "ions'_part_of_e33_C_per_m2": {"linear": 2.67, "between strains of ±0.5%": 2.68}}}}, "changes": {"from": "AlN with Sc on 25% of the cation sites, stress-free", "the wurtzite phase's static permittivity along c": {"r²SCAN+rVV10": 0.44, "r²SCAN": 0.46, "PBEsol": 0.46, "LDA": 0.45, "HSE06": 0.43, "methods_agree_on_the_sign": "yes"}, "the wurtzite phase's e33, in C/m²": {"r²SCAN+rVV10": -0.07, "r²SCAN": -0.06, "PBEsol": -0.06, "LDA": -0.08, "HSE06": -0.09, "methods_agree_on_the_sign": "yes"}, "the wurtzite phase's d33 with its plane clamped, in pm/V": {"r²SCAN+rVV10": -0.19, "r²SCAN": -0.1, "PBEsol": -0.18, "LDA": -0.27, "HSE06": -0.23, "methods_agree_on_the_sign": "yes"}, "the wurtzite phase's thickness coupling kt², in %": {"r²SCAN+rVV10": -1.2, "r²SCAN": -0.9, "PBEsol": -1.1, "LDA": -1.4, "HSE06": -1.3, "methods_agree_on_the_sign": "yes"}, "the wurtzite phase's C33, in GPa": {"r²SCAN+rVV10": -3, "r²SCAN": -5, "PBEsol": -3, "LDA": -2, "HSE06": -3, "methods_agree_on_the_sign": "yes"}}, "r²SCAN+rVV10_structure_of_the_wurtzite_phase": {"cell_A": [[9.718, 0.0, 0.0], [0.0, 11.221, 0.0], [0.0, 0.0, 10.038]], "fractional_positions": {"Al": "0.0013 0.0037 0.0026; 0.1621 0.2478 0.0019; 0.9995 0.1633 0.2510; 0.1601 0.4048 0.2464; 0.9938 0.0015 0.5012; 0.1533 0.2547 0.5008; 0.9954 0.1693 0.7549; 0.0011 0.4914 0.9911; 0.1592 0.9218 0.2585; 0.9952 0.4958 0.5089; 0.1574 0.7525 0.5150; 0.9896 0.6650 0.7465; 0.1599 0.9227 0.7479; 0.3315 0.1744 0.2652; 0.5027 0.4119 0.2631; 0.5087 0.2478 0.5003; 0.3300 0.4931 0.0050; 0.5014 0.7566 0.9966; 0.5079 0.9236 0.2598; 0.5094 0.7520 0.5061; 0.5025 0.9146 0.7458; 0.8408 0.2421 0.9994; 0.6686 0.1634 0.2581; 0.6750 0.9982 0.5051; 0.8345 0.2492 0.5030; 0.6745 0.1644 0.7495; 0.8343 0.7577 0.9973; 0.8338 0.9234 0.2532; 0.6795 0.5025 0.5061; 0.8358 0.7524 0.5091; 0.6782 0.6794 0.7542; 0.8416 0.9196 0.7505", "Si": "0.1573 0.4115 0.7546; 0.8425 0.4091 0.7546", "Sc": "0.1580 0.7524 0.9812; 0.3261 0.9980 0.0141; 0.4996 0.2498 0.0024; 0.3322 0.9952 0.4810; 0.3286 0.1632 0.7377; 0.4998 0.4146 0.7317; 0.3352 0.6755 0.2375; 0.3217 0.4979 0.4814; 0.3338 0.6655 0.7441; 0.6719 0.9935 0.9937; 0.8336 0.4083 0.2497; 0.6668 0.6752 0.2481", "Ca": "0.0035 0.6652 0.2504; 0.6710 0.5049 0.9835", "N": "0.0006 0.0037 0.1947; 0.1661 0.2427 0.1937; 0.9966 0.1654 0.4432; 0.1417 0.4100 0.4343; 0.9990 0.0097 0.6897; 0.1450 0.2649 0.6930; 0.0026 0.1649 0.9435; 0.1659 0.4129 0.9316; 0.0093 0.4771 0.1725; 0.1785 0.7759 0.1800; 0.9986 0.6605 0.4808; 0.1444 0.9090 0.4461; 0.9995 0.4859 0.7031; 0.1516 0.7560 0.7096; 0.9788 0.6521 0.9374; 0.1548 0.9294 0.9325; 0.3336 0.0073 0.2349; 0.5015 0.2476 0.2171; 0.3279 0.1860 0.4586; 0.5152 0.4151 0.4633; 0.3320 0.9840 0.6897; 0.5151 0.2379 0.6888; 0.3202 0.1691 0.9443; 0.4747 0.4134 0.9301; 0.3306 0.4818 0.2048; 0.5005 0.7727 0.1847; 0.3317 0.6837 0.4606; 0.5211 0.9111 0.4470; 0.2983 0.4860 0.6887; 0.5154 0.7514 0.6922; 0.3443 0.6565 0.9569; 0.4907 0.9130 0.9321; 0.6667 0.0052 0.2033; 0.8326 0.2324 0.1889; 0.6729 0.1638 0.4493; 0.8353 0.4137 0.4583; 0.6734 0.9995 0.6981; 0.8350 0.2573 0.6938; 0.6808 0.1702 0.9351; 0.8586 0.3954 0.9249; 0.6551 0.4957 0.2092; 0.8268 0.7726 0.1820; 0.6728 0.6662 0.4593; 0.8351 0.9164 0.4459; 0.7002 0.5026 0.7065; 0.8366 0.7580 0.6959; 0.6677 0.6984 0.9379; 0.8543 0.9162 0.9361"}}, "run_times": ["one phase's search with PET-MAD, and its r²SCAN+rVV10 relaxations in our DFT code, 2 runs (96 atoms): 131 to 490 s each on 8 vCPUs (Intel Xeon).", "r²SCAN+rVV10 relaxations and responses to fields and strains, for 1 phase, in our DFT code (96 atoms): 917 s on 16 vCPUs (Intel Xeon 6975P-C).", "the phases relaxed again in r²SCAN, in our DFT code, with steps from PET-MAD (96 atoms): 40 s on 8 vCPUs (Intel Xeon).", "r²SCAN relaxations and responses to fields and strains, for 1 phase, in our DFT code (96 atoms): 468 s on 16 vCPUs (Intel Xeon).", "the phases relaxed again in PBEsol, in our DFT code, with steps from PET-MAD (96 atoms): 43 s on 8 vCPUs (Intel Xeon).", "PBEsol relaxations and responses to fields and strains, for 1 phase, in our DFT code (96 atoms): 608 s on 16 vCPUs (Intel Xeon).", "the phases relaxed again in LDA, in our DFT code, with steps from PET-MAD (96 atoms): 112 s on 8 vCPUs (Intel Xeon).", "LDA relaxations and responses to fields and strains, for 1 phase, in our DFT code (96 atoms): 367 s on 16 vCPUs (Intel Xeon).", "HSE06 relaxations and responses to fields and strains, for 1 phase, in our DFT code (96 atoms): 3,979 s on 16 vCPUs (Intel Xeon)."]}